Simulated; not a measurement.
{"formula": "MgGaSn2", "space_group": "Cmmm", "property": "plasma frequency and Fermi velocity", "method": {"name": "r²SCAN", "program": "The DFT code and BoltzTraP2 26.3.1", "known_error": "In our tests on 28 metals, its plasma frequencies missed the measured ones by 13% in the median and were mostly too high, most of all in the magnets Fe and FeSn, at 1.7 and 2.6 times the measured."}, "notes": ["BoltzTraP2 interpolated the bands from 2512 irreducible k-points. The sums over the Fermi surface are at 300 K, without spin–orbit coupling. The plasma frequency is Drude's, unscreened. All electrons are taken to have one mean free path λ, which isn't calculated. Correlations that make electrons heavier are left out.", "The remaining notes are on the crystal's structure and ground state.", "r²SCAN puts grey tin, the reference for Sn, about 0.1 eV per atom too far below white tin, the metal (against the real difference in Mehl et al., arXiv:2010.07168). So a metal's formation energy can be about 0.1 eV too high for each Sn atom, as our fit to measured intermetallics also finds, with a wide scatter. That changes its energy above the hull only where elemental Sn is a competing phase."], "structure": {"cell": {"a": 6.534, "b": 8.477, "c": 3.337}, "sites": [["Mg", "2a", 0, 0, 0], ["Ga", "2b", 0.5, 0, 0], ["Sn", "4f", 0.25, 0.25, 0.5]], "relaxed_in": "r²SCAN", "starting_structure": "a calculated one from the Alexandria database"}, "values": {"plasma_frequency_eV": 9.07, "rms_fermi_velocity_1e5_m_per_s": 13.1, "resistivity_times_mean_free_path_1e-16_ohm_m2": 8.27, "lowest_plasma_frequency_eV": 8.22, "highest_plasma_frequency_eV": 9.61, "resistivity_times_mean_free_path_along_best_axis_1e-16_ohm_m2": 7.58, "resistivity_times_mean_free_path_along_worst_axis_1e-16_ohm_m2": 9.57}, "ground_state": {"method": "r²SCAN", "program": "dft", "energy_above_hull_meV_per_atom": 172, "magnetic_order": "none"}, "notes_on_the_results": {"notes": ["The plasma frequency is 9.61 eV along a, 9.32 along c and 8.22 along b, with a root mean square of 9.07. On their own k-mesh, these sums have 0.43 states per eV and atom at the Fermi level.", "The resistivity times λ is 7.58 × 10⁻¹⁶ Ω m² along a, 7.93 along c and 9.57 along b, with a harmonic mean of 8.27."]}, "run_times": {"this_property": ["r²SCAN single point with band energies, 5 runs (4 atoms, 480 k-points): from 13 s (bands at 144 k-points) to 21 s (bands at 320 k-points) on 4 vCPUs (Intel Xeon), summing to 90 s.", "r²SCAN single point with band energies, 2 runs (4 atoms, 480 k-points): 5 s (bands at 904 k-points) and 11 s (bands at 2,512 k-points) on 16 vCPUs (AMD EPYC).", "BoltzTraP2, band interpolation and Boltzmann transport, 4 runs (4 atoms): from 10 s (5 bands, 144 irreducible k-points) to 42 s (5 bands, 2,512 irreducible k-points) on 4 vCPUs, summing to 73 s.", "Together these used 15 vCPU-minutes."]}}